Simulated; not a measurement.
{"material": "ZrO2 with Sn on 6.25% of the cation sites, as a (001) film at -2% biaxial strain", "series": ["ZrO2 with 2 X on cation sites, in a cell of 32 formula units, as a (001) film at -2% strain: the element X changes", "Fluorite oxides with 2 Sn on cation sites, in a cell of 32 formula units, as a (001) film at -2% strain: the host changes", "ZrO2 with 2 Sn on cation sites, in a cell of 32 formula units, as a (001) film: the strain changes"], "method": "Plane-wave PAW DFT in our DFT code, with static nuclei, in a neutral periodic cell of 32 formula units, Zr30Sn2O64. Structures were searched with the learned potential PET-MAD, which also proposed the steps, and relaxed on r²SCAN+rVV10's forces at the k-point (¼, ¼, ¼). Values in r²SCAN, PBEsol and LDA are each relaxed again in that functional, on its own lattice, and HSE06's are single points on the r²SCAN+rVV10 structures. Energies, gaps and charges are taken on four k-points that include Γ, after a search for lower electronic states, which also tries spin in the main method, and in the others if the gap is narrow. A gap is between the last filled and the first empty level there, a defect's included. The smooth cutoff is centred at 570 eV, or 510 eV in HSE06. The film is a bulk cell with no surfaces, whose plane is held at this strain from the same composition's stress-free polar phase (positive is tensile). It can stretch and shear out of that plane. The polar phase's long axis is a, its polar and spacer layers alternate along b, and its polar axis is c. Space groups are those of the pure oxides. Each phase was tested for a plateau by relaxing its atoms further, towards 0.001 eV/Å, and then its cell if they moved, and any fall of over 0.5 meV per formula unit was kept. The cations are in one fixed quasi-random arrangement. Coordinations are Hoppe's effective ones, with their weighted bond lengths. The search for the tetragonal phase leans against forms in which Hf and Zr lose their eighth bond, and of two searches for a sevenfold phase, one that keeps it whole is preferred to one that half collapses. Each rival phase is clamped to the same plane, in the lowest of the orientations that fit it best. The polar phase has the film's named orientation, and is listed again in its own lowest one, which is the fair match for its rivals. Lattices are in the first one's axes. The orientations that are tried follow the pure phase's shape and symmetry, so with dopants or vacancies an untried one can lie lower. The other methods keep the main one's orientations, which needn't be their lowest, as the functionals differ in how far they favour a denser one. A phase that wasn't found may last in an orientation that fits less well. Two cells' levels are lined up by the mean electrostatic potential at their O atoms. There is no vibrational, surface or interface energy.", "known_errors": ["The checks against measurements give mean differences, for r²SCAN+rVV10 unless another method is named. Our marks were set beforehand. A value's is in brackets, and changes between compositions or stresses have to be within 50% of their size, with 80% going the right way.", "The polar phase's lattice constants, against measured ones of HfO2 with Ce, Y or Zr and of ZrO2: 0.6% off on 16 values (mark 1%). This met our marks.", "The HSE06 gap, against a film of Hf0.5Zr0.5O2: 6% too high on 1 value (mark 10%). This met our marks.", "The tetragonal phase's energy over the monoclinic's at 0 K, against the heats of that change in hot HfO2 and ZrO2: 28% too high on 2 values (mark 30%); the change is 98% off. This missed our marks.", "Whether the dopants with which one lab found a high remanent polarisation (Y, La, Sr, Ba, Nd, Sm and Er) favour polar over monoclinic HfO2, at 6.25%, more than those with a low one (Al, Ga, In, Mg, Co and Ni): 42 of 42 pairs go the right way. This met our marks. The order within either group wasn't tested.", "Which way HfO2's phases move with more Y, Sr, Ba, Mg or Ce, against experiment: 5 of 6 go the right way. This met our marks. The wrong one is Mg's.", "Other dopants weren't checked, nor the effects of vacancies or strain.", "VASP's r²SCAN+rVV10 differs by 6% on 23 energies (of 36 meV per formula unit on average).", "In undoped crystals, on 33 energies (of 47 meV per formula unit on average), the differences from the RPA are 6% for r²SCAN+rVV10, 33% for r²SCAN, 13% for PBEsol, 35% for LDA and 50% for HSE06.", "A doped cell's stress-free phases are searched twice, the second time harder. So a lower form may remain.", "Another quasi-random arrangement of the dopants changed 84 energies between phases by 24% on average, and 28 meV per formula unit at most."], "energy_over_the_polar_phase_meV_per_formula_unit": {"monoclinic (P2₁/c)": {"r²SCAN+rVV10": -24.2, "r²SCAN": -39.0, "PBEsol": -39.5, "LDA": -26.0, "HSE06": -47.9, "methods_agree_on_the_sign": "yes"}, "antipolar orthorhombic (Pbca)": {"r²SCAN+rVV10": -38.6, "r²SCAN": -29.7, "PBEsol": -35.3, "LDA": -40.7, "HSE06": -27.8, "methods_agree_on_the_sign": "yes"}, "tetragonal (P4₂/nmc)": {"r²SCAN+rVV10": 19.9, "r²SCAN": 24.5, "PBEsol": 17.6, "LDA": 1.2, "HSE06": 22.8, "methods_agree_on_the_sign": "too close to tell"}, "best-oriented polar": {"r²SCAN+rVV10": -20.9, "r²SCAN": -17.7, "PBEsol": -20.5, "LDA": -22.9, "HSE06": -19.6, "methods_agree_on_the_sign": "yes"}}, "lowest_of_these": {"r²SCAN+rVV10": "antipolar", "r²SCAN": "monoclinic", "PBEsol": "monoclinic", "LDA": "antipolar", "HSE06": "monoclinic"}, "changes": {"from": "ZrO2 with Sn on 6.25% of the cation sites, as a (001) film at 0% biaxial strain", "the monoclinic (P2₁/c) phase's energy over that of the polar phase in the film's named orientation, in meV per formula unit": {"r²SCAN+rVV10": 0.6, "r²SCAN": -2.6, "PBEsol": 1.8, "LDA": 4.2, "HSE06": -1.6, "methods_agree_on_the_sign": "no"}, "the antipolar orthorhombic (Pbca) phase's energy over that of the polar phase in the film's named orientation, in meV per formula unit": {"r²SCAN+rVV10": -27.3, "r²SCAN": -24.5, "PBEsol": -26.5, "LDA": -28.6, "HSE06": -25.6, "methods_agree_on_the_sign": "yes"}, "the tetragonal (P4₂/nmc) phase's energy over that of the polar phase in the film's named orientation, in meV per formula unit": {"r²SCAN+rVV10": -8.6, "r²SCAN": -5.4, "PBEsol": -10.7, "LDA": -18.1, "HSE06": -7.3, "methods_agree_on_the_sign": "yes"}, "the best-oriented polar phase's energy over that of the polar phase in the film's named orientation, in meV per formula unit": {"r²SCAN+rVV10": -20.9, "r²SCAN": -17.7, "PBEsol": -20.5, "LDA": -22.9, "HSE06": -19.6, "methods_agree_on_the_sign": "yes"}, "the polar phase's gap, in eV": {"r²SCAN+rVV10": 0.11, "r²SCAN": 0.06, "PBEsol": 0.09, "LDA": 0.1, "HSE06": 0.11, "methods_agree_on_the_sign": "yes"}, "the polar phase's last filled and first empty levels, in eV": {"HSE06": [0.01, 0.12]}}, "phases": {"polar orthorhombic (Pca2₁)": {"search": "PET-MAD relaxed 17 starts, of which 17 kept this phase, and r²SCAN+rVV10 refined 1.", "r²SCAN+rVV10": {"a_b_c_A": [5.17, 4.956, 5.149], "angles_deg": [90.2, 90.0, 90.0], "volume_per_cation_site_A3": 32.98, "by_element": {"Sn": {"coordination": 6.7, "bond_A": 2.108, "bader_charge_e": 2.62}, "Zr": {"coordination": 6.8, "bond_A": 2.131, "bader_charge_e": 2.69}, "O": {"coordination": 3.4, "bond_A": 2.128, "bader_charge_e": -1.34}}, "mean_anion_shifts_from_fluorite_A": {"tetragonal_along_a": 0.346, "polar_along_c": 0.301, "antipolar_along_c": 0.304}, "mean_stress_in_the_plane_GPa": -9.6, "rms_shift_from_the_pure_phase_A": 0.05}, "r²SCAN": {"a_b_c_A": [5.191, 4.966, 5.16], "angles_deg": [90.2, 90.0, 90.0]}, "PBEsol": {"a_b_c_A": [5.158, 4.947, 5.141], "angles_deg": [90.2, 90.0, 90.0]}, "LDA": {"a_b_c_A": [5.112, 4.914, 5.104], "angles_deg": [90.2, 90.0, 90.0]}, "gap_eV": {"r²SCAN+rVV10": 4.31, "r²SCAN": 4.27, "PBEsol": 3.65, "LDA": 3.71, "HSE06": 5.41}}, "monoclinic (P2₁/c)": {"search": "PET-MAD relaxed 20 starts, of which 20 kept this phase, and r²SCAN+rVV10 refined 4.", "r²SCAN+rVV10": {"a_b_c_A": [5.17, 4.956, 5.362], "angles_deg": [97.7, 90.0, 90.0], "volume_per_cation_site_A3": 34.04, "by_element": {"Sn": {"coordination": 6.4, "bond_A": 2.093, "bader_charge_e": 2.62}, "Zr": {"coordination": 6.6, "bond_A": 2.124, "bader_charge_e": 2.68}, "O": {"coordination": 3.4, "bond_A": 2.122, "bader_charge_e": -1.34}}, "mean_stress_in_the_plane_GPa": -9.0}, "r²SCAN": {"a_b_c_A": [5.191, 4.966, 5.398], "angles_deg": [97.8, 90.0, 90.0]}, "PBEsol": {"a_b_c_A": [5.158, 4.947, 5.374], "angles_deg": [98.0, 90.0, 90.0]}, "LDA": {"a_b_c_A": [5.112, 4.914, 5.323], "angles_deg": [98.0, 90.0, 90.0]}, "gap_eV": {"r²SCAN+rVV10": 4.15, "r²SCAN": 4.11, "PBEsol": 3.51, "LDA": 3.54, "HSE06": 5.23}, "last_filled_and_first_empty_levels'_shifts_from_the_polar_phase_eV": {"HSE06": [-0.11, -0.29]}}, "antipolar orthorhombic (Pbca)": {"search": "PET-MAD relaxed 19 starts, of which 19 kept this phase, and r²SCAN+rVV10 refined 1.", "r²SCAN+rVV10": {"a_b_c_A": [5.17, 4.956, 5.259], "volume_per_cation_site_A3": 33.68, "by_element": {"Sn": {"coordination": 6.8, "bond_A": 2.133, "bader_charge_e": 2.6}, "Zr": {"coordination": 6.8, "bond_A": 2.151, "bader_charge_e": 2.69}, "O": {"coordination": 3.4, "bond_A": 2.147, "bader_charge_e": -1.34}}, "mean_stress_in_the_plane_GPa": 0.8}, "r²SCAN": {"a_b_c_A": [5.191, 4.966, 5.267]}, "PBEsol": {"a_b_c_A": [5.158, 4.947, 5.25]}, "LDA": {"a_b_c_A": [5.112, 4.914, 5.212]}, "gap_eV": {"r²SCAN+rVV10": 4.16, "r²SCAN": 4.14, "PBEsol": 3.56, "LDA": 3.61, "HSE06": 5.26}, "last_filled_and_first_empty_levels'_shifts_from_the_polar_phase_eV": {"HSE06": [-0.11, -0.26]}}, "tetragonal (P4₂/nmc)": {"search": "PET-MAD relaxed 18 starts, of which 18 kept this phase, and r²SCAN+rVV10 refined 2.", "r²SCAN+rVV10": {"a_b_c_A": [5.17, 4.956, 5.24], "angles_deg": [89.8, 89.9, 90.0], "volume_per_cation_site_A3": 33.56, "by_element": {"Sn": {"coordination": 5.5, "bond_A": 2.056, "bader_charge_e": 2.59}, "Zr": {"coordination": 6.5, "bond_A": 2.143, "bader_charge_e": 2.69}, "O": {"coordination": 3.2, "bond_A": 2.138, "bader_charge_e": -1.34}}, "mean_stress_in_the_plane_GPa": -2.4, "rms_shift_from_the_pure_phase_A": 0.1, "share_of_Hf_and_Zr_with_eight_bonds_of_those_that_vacancies_allow": 1}, "r²SCAN": {"a_b_c_A": [5.191, 4.966, 5.281], "angles_deg": [88.6, 89.9, 90.0]}, "PBEsol": {"a_b_c_A": [5.158, 4.947, 5.213]}, "LDA": {"a_b_c_A": [5.112, 4.914, 5.145]}, "gap_eV": {"r²SCAN+rVV10": 4.57, "r²SCAN": 4.64, "PBEsol": 3.88, "LDA": 3.88, "HSE06": 5.66}, "last_filled_and_first_empty_levels'_shifts_from_the_polar_phase_eV": {"HSE06": [-0.11, 0.14]}}, "best-oriented polar": {"search": "PET-MAD relaxed 18 starts, of which 18 kept this phase, and r²SCAN+rVV10 refined 2.", "r²SCAN+rVV10": {"a_b_c_A": [5.17, 4.956, 5.294], "volume_per_cation_site_A3": 33.91, "by_element": {"Sn": {"coordination": 6.3, "bond_A": 2.108, "bader_charge_e": 2.59}, "Zr": {"coordination": 6.7, "bond_A": 2.145, "bader_charge_e": 2.69}, "O": {"coordination": 3.4, "bond_A": 2.141, "bader_charge_e": -1.34}}, "mean_stress_in_the_plane_GPa": -0.4}, "r²SCAN": {"a_b_c_A": [5.191, 4.966, 5.316]}, "PBEsol": {"a_b_c_A": [5.158, 4.947, 5.282]}, "LDA": {"a_b_c_A": [5.112, 4.914, 5.235]}, "gap_eV": {"r²SCAN+rVV10": 4.23, "r²SCAN": 4.22, "PBEsol": 3.57, "LDA": 3.63, "HSE06": 5.32}, "last_filled_and_first_empty_levels'_shifts_from_the_polar_phase_eV": {"HSE06": [-0.03, -0.12]}}, "non-polar orthorhombic (Pbcn)": {"not_found": "It wasn't found without stress, so it wasn't tried as a film."}}, "r²SCAN+rVV10_structure_of_the_polar_phase": {"cell_A": [[10.34, 0.0, 0.0], [0.0, 9.911, 0.0], [0.0, -0.04, 10.298]], "fractional_positions": {"Sn": "0.0183 0.0079 0.0046; 0.2318 0.5074 0.2548", "Zr": "0.0161 0.0094 0.4989; 0.9848 0.2405 0.2498; 0.9840 0.2399 0.7499; 0.0167 0.5104 0.9993; 0.0147 0.5089 0.5008; 0.9838 0.7394 0.2499; 0.9842 0.7423 0.7501; 0.2354 0.0095 0.2497; 0.2331 0.0098 0.7504; 0.2655 0.2424 0.9997; 0.2666 0.2394 0.5004; 0.2337 0.5098 0.7486; 0.2657 0.7398 0.9999; 0.2655 0.7408 0.4998; 0.5152 0.0105 0.9997; 0.5164 0.0085 0.4998; 0.4847 0.2417 0.2507; 0.4841 0.2407 0.7496; 0.5153 0.5103 0.9995; 0.5161 0.5089 0.4992; 0.4841 0.7398 0.2487; 0.4839 0.7407 0.7494; 0.7339 0.0092 0.2486; 0.7346 0.0099 0.7502; 0.7662 0.2407 0.9985; 0.7658 0.2399 0.4995; 0.7341 0.5091 0.2491; 0.7341 0.5099 0.7504; 0.7657 0.7422 0.0004; 0.7657 0.7403 0.5000", "O": "0.1300 0.1448 0.1238; 0.1197 0.1471 0.3748; 0.1313 0.1469 0.6255; 0.1170 0.1459 0.8763; 0.0659 0.4130 0.1845; 0.1862 0.4118 0.4355; 0.0639 0.4128 0.6834; 0.1855 0.4127 0.9318; 0.1328 0.6455 0.1261; 0.1200 0.6444 0.3742; 0.1305 0.6475 0.6249; 0.1187 0.6472 0.8751; 0.0640 0.9116 0.1849; 0.1862 0.9125 0.4330; 0.0641 0.9130 0.6822; 0.1840 0.9133 0.9349; 0.3809 0.1061 0.1257; 0.3697 0.1017 0.3756; 0.3812 0.1023 0.6256; 0.3680 0.1043 0.8755; 0.3141 0.3389 0.1854; 0.4364 0.3359 0.4347; 0.3144 0.3372 0.6839; 0.4357 0.3378 0.9334; 0.3812 0.6034 0.1244; 0.3673 0.6008 0.3718; 0.3810 0.6033 0.6236; 0.3686 0.6033 0.8741; 0.3151 0.8384 0.1832; 0.4361 0.8344 0.4344; 0.3135 0.8370 0.6844; 0.4342 0.8385 0.9330; 0.6320 0.1471 0.1250; 0.6192 0.1460 0.3750; 0.6313 0.1463 0.6249; 0.6182 0.1471 0.8750; 0.5651 0.4125 0.1832; 0.6858 0.4118 0.4327; 0.5644 0.4127 0.6831; 0.6859 0.4133 0.9332; 0.6314 0.6468 0.1251; 0.6184 0.6459 0.3748; 0.6313 0.6464 0.6250; 0.6183 0.6476 0.8752; 0.5639 0.9129 0.1829; 0.6860 0.9120 0.4328; 0.5642 0.9123 0.6831; 0.6843 0.9132 0.9337; 0.8828 0.1010 0.1217; 0.8693 0.1026 0.3736; 0.8812 0.1030 0.6240; 0.8683 0.1041 0.8743; 0.8156 0.3356 0.1838; 0.9360 0.3364 0.4339; 0.8142 0.3374 0.6836; 0.9354 0.3390 0.9333; 0.8811 0.6025 0.1252; 0.8687 0.6023 0.3756; 0.8810 0.6035 0.6259; 0.8690 0.6062 0.8756; 0.8139 0.8361 0.1849; 0.9368 0.8357 0.4343; 0.8142 0.8376 0.6833; 0.9348 0.8404 0.9348"}}, "run_times": ["one phase's search with PET-MAD, and its r²SCAN+rVV10 relaxations in our DFT code, 10 runs (96 atoms): 123 to 471 s each on 8 vCPUs (AMD EPYC, Intel Xeon).", "tighter r²SCAN+rVV10 relaxations of the phases in our DFT code, 6 runs (96 atoms): 51 to 88 s each on 8 vCPUs (AMD EPYC, AMD EPYC 9755).", "one phase's r²SCAN+rVV10 relaxations in our DFT code as a clamped film, with starts and steps from PET-MAD, 5 runs (96 atoms): 150 to 359 s each on 8 vCPUs (AMD EPYC, AMD EPYC 9755).", "r²SCAN+rVV10 single points in our DFT code, with a search for lower electronic states and Bader charges (96 atoms): 1,749 s on 8 vCPUs (AMD EPYC 9755).", "the phases, bands and saddle relaxed again in r²SCAN, in our DFT code, with steps from PET-MAD (96 atoms): 1,628 s on 8 vCPUs (AMD EPYC 9755).", "tighter r²SCAN relaxations of the phases in our DFT code (96 atoms): 244 s on 8 vCPUs (AMD EPYC 9755).", "r²SCAN single points in our DFT code, with a search for lower electronic states (96 atoms): 1,018 s on 8 vCPUs (AMD EPYC 9755).", "the phases, bands and saddle relaxed again in PBEsol, in our DFT code, with steps from PET-MAD (96 atoms): 1,875 s on 8 vCPUs (AMD EPYC 9755).", "tighter PBEsol relaxations of the phases in our DFT code (96 atoms): 241 s on 8 vCPUs (AMD EPYC 9755).", "PBEsol single points in our DFT code, with a search for lower electronic states (96 atoms): 190 s on 8 vCPUs (AMD EPYC 9755).", "the phases, bands and saddle relaxed again in LDA, in our DFT code, with steps from PET-MAD (96 atoms): 1,554 s on 8 vCPUs (AMD EPYC 9755).", "tighter LDA relaxations of the phases in our DFT code (96 atoms): 161 s on 8 vCPUs (AMD EPYC 9755).", "LDA single points in our DFT code, with a search for lower electronic states (96 atoms): 168 s on 8 vCPUs (AMD EPYC 9755).", "HSE06 single points in our DFT code, with a search for lower electronic states (96 atoms): 60 s on one H100."]}